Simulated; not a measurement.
{"formula": "La4CuN", "space_group": "Pmmn", "property": "optical response and colour of a metal", "method": {"name": "r²SCAN", "program": "dft", "known_error": "In our tests on 21 metals, its reflectance near 633 nm missed the measured one by 4 percentage points in the median, but by 19 to 28 in copper, TiN and AuAl₂, and in an earlier test by 38 in VN."}, "notes": ["The spectrum is that of independent particles, without local fields or spin–orbit coupling. The free electrons' damping isn't calculated, but taken as 0.1 eV. The transitions between bands are smeared by 0.1 eV, and their lifetimes, which would smooth peaks and dips, are left out.", "A reflectance is a flat surface's at normal incidence, and the colour is that of its mirror reflection in daylight. They and ε are means over polarisations. The film is free-standing and has that mean ε, and the sunlight is AM1.5G. The sphere is far smaller than the wavelength, and a value for a range is a mean over photon energy.", "r²SCAN misplaces the f levels of La, so the transitions from or to them are unreliable.", "The lowest plasmon is taken as the first energy at which ε₁ rises through zero with an ε₂ under 2, or under 5 if that zero is sharp. The strongest peak of energy loss can lie far higher. Over 8 eV ε₁ often grazes zero, so the plasmon can be many eV wide, and another zero could have counted. Its energy hasn't been tested against measurement."], "values": {"unscreened_plasma_energy_of_free_electrons_eV": 2.58, "least_unscreened_plasma_energy_over_polarisations_eV": 2.25, "polarisation_of_plasmon_and_onset": "along a", "lowest_plasmon_eV": 10.47, "interband_onset_eV": null, "reflectance_percent": {"450 nm": 47, "550 nm": 52, "633 nm": 53, "650 nm": 53}, "permittivity_at_633_nm": {"ε1": -3.4, "ε2": 14}, "interband_ε2": {"0.5 eV": 63, "0.75 eV": 42, "1 eV": 29, "1.25 eV": 24, "1.5 eV": 17, "2 eV": 14, "3 eV": 7.1, "5 eV": 4.9}, "plasmonic_quality_−ε1/ε2_at_633_nm": 0.24, "colour_CIELAB": {"L*": 77, "a*": -2, "b*": 6, "C*": 6}, "sunlight_absorbed_by_an_opaque_piece_percent": 43, "daylight_through_a_10_nm_film_percent": 35, "width_of_hyperbolic_range_eV": 0.0, "absorption_of_a_small_sphere_in_water_um2_per_um3": {"400 to 700 nm": 28, "700 to 1350 nm": 7.3}, "mean_interband_ε2_from_800_to_2500_nm": 33}, "structure": {"origin_choice": 2, "cell": {"a": 5.395, "b": 9.527, "c": 6.938}, "sites": [["La", "2a", 0.25, 0.25, 0.144], ["La", "2b", 0.25, 0.75, 0.2035], ["La", "4e", 0.25, 0.5399, 0.6993], ["Cu", "2a", 0.25, 0.25, 0.5562], ["N", "2b", 0.25, 0.75, 0.8698]], "relaxed_in": "r²SCAN", "starting_structure": "a calculated one from the Alexandria database"}, "ground_state": {"method": "r²SCAN", "program": "dft", "energy_above_hull_meV_per_atom": 83, "magnetic_order": "none"}, "notes_on_the_results": {"notes": ["The free electrons' plasma energy is 2.58 eV (2.9 along a, 2.5 along b and 2.3 along c). The plasmon is given for light polarised along a, where the crystal conducts best. That polarisation's ε₁ first rises through zero at 4.68 eV, but with an ε₂ of 4.7 that is too damped to count as a plasmon. With such a loss a zero counts only if its width is under a fifth of its energy, and this one's width is more than that energy. The lowest zero that is sharp, or has little loss, is the plasmon at 10.47 eV.", "For light polarised along a, the ε₂ of the transitions between bands is already over 1 at 0.3 eV, the lowest energy that is looked at, so no onset is given. A clear window, in which it stays under 1 just above the plasmon, is looked for only where the plasmon lies under 5 eV.", "At 633 nm, by axis, ε is −2.5 + 16i along a, −1.6 + 12i along b and −6.0 + 14i along c. Depending on the polarisation, it reflects 53% along a, 48% along b and 58% along c, a contrast of 10 points.", "The absorption of a small sphere of it in water has no strong, clear peak between 0.5 and 5 eV, but rises to 85 μm² per μm³ by 5 eV. The sphere's plasmon needs ε₁ near −3.5 and a small ε₂.", "From 3.70 eV to 4.05 eV, ε₁ is negative for one polarisation and positive for another, and that is the widest of several such stretches. But to count as hyperbolic it has to be larger in size than ε₂ in both, and no such range is 0.05 eV wide. Within that stretch it comes nearest at 3.88 eV, where ε is −1.5 + 6.2i along a, −0.22 + 7.1i along b and 0.66 + 6.4i along c."]}, "run_times": {"this_property": ["r²SCAN single point with independent-particle optics (12 atoms, 180 k-points, 90-point k-mesh for the optics, 265 bands, k·p interpolation between the k-points): 3.4 min on 4 vCPUs (AMD EPYC)."]}}